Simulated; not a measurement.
{"formula": "Sr3In2O5F2", "space_group": "I4/mmm", "property": "band gap under pressure", "method": {"name": "r²SCAN, from cells of slightly less and more volume with the shape and atoms relaxed, at 0 K", "program": "dft", "known_error": "In our tests of r²SCAN on nine mostly stiff crystals without moments, the gap's dE/d ln V was on average 1.0 eV from the measured one and its dE/dP 7 meV per GPa, though a soft crystal's error per GPa can be many times that."}, "notes": ["The remaining notes are on the crystal's structure and ground state.", "The gap of an oxide of Zn, Cd, In or tetravalent Sn in r²SCAN is often half the real one."], "structure": {"cell": {"a": 4.146, "c": 21.569}, "sites": [["Sr", "2a", 0, 0, 0], ["Sr", "4e", 0, 0, 0.1762], ["In", "4e", 0, 0, 0.4036], ["O", "2b", 0, 0, 0.5], ["O", "8g", 0, 0.5, 0.1089], ["F", "4e", 0, 0, 0.2893]], "relaxed_in": "r²SCAN", "starting_structure": "a guess, made by putting other elements into a known structure and scaling its cell"}, "values": {"gap_slope_with_pressure_meV_per_GPa": 39.3, "gap_slope_with_log_volume_eV": -4.31, "least_direct_gap_slope_with_log_volume_eV": -7.85, "hydrostatic_bulk_modulus_GPa": 110}, "ground_state": {"method": "r²SCAN", "program": "dft", "energy_above_hull_meV_per_atom": 108, "band_gap_eV": 2.39, "magnetic_order": "none"}, "notes_on_the_results": {"notes": ["With 2% less and more volume (steps of 0.02 in ln V), and the shape and atoms relaxed, the pressure changes by +2.30 and −2.09 GPa, which is a bulk modulus of 110 GPa. Each 1% of volume changes a by 0.29% and c by 0.43%.", "The r²SCAN gap changes by +85 meV when squeezed and by −87 meV when stretched, so dE/d ln V is −4.31 eV and dE/dP is 39.3 meV per GPa.", "The least direct gap changes by +157 meV when squeezed and by −157 meV when stretched, so its dE/d ln V is −7.85 eV and its dE/dP is 71.6 meV per GPa."]}, "run_times": {"this_property": ["r²SCAN relaxation in a fixed cell, 5 runs (12 atoms, 243 k-points): from 6 s (1 step) to 11 s (4 steps) on 16 vCPUs (AMD EPYC), summing to 40 s.", "r²SCAN single point with band energies, 3 runs (12 atoms, 64 k-points, bands at 27 k-points): 8 to 9 s each on 4 vCPUs (AMD EPYC), summing to 26 s.", "Together these used 12 vCPU-minutes."]}}